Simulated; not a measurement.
{"formula": "Ge2AsTe3", "space_group": "Immm", "property": "plasma frequency and Fermi velocity", "method": {"name": "r²SCAN+rVV10", "program": "The DFT code and BoltzTraP2 26.3.1", "known_error": "In our tests on 28 metals, its plasma frequencies missed the measured ones by 13% in the median and were mostly too high, most of all in the magnets Fe and FeSn, at 1.7 and 2.6 times the measured."}, "notes": ["BoltzTraP2 interpolated the bands from 4348 irreducible k-points. The sums over the Fermi surface are at 300 K, without spin–orbit coupling. The plasma frequency is Drude's, unscreened. All electrons are taken to have one mean free path λ, which isn't calculated. Correlations that make electrons heavier are left out."], "structure": {"cell": {"a": 4.229, "b": 5.908, "c": 12.291}, "sites": [["Ge", "4i", 0, 0, 0.3326], ["As", "2a", 0, 0, 0], ["Te", "2d", 0.5, 0, 0.5], ["Te", "4j", 0.5, 0, 0.1661]], "relaxed_in": "r²SCAN+rVV10", "starting_structure": "a calculated one from the Alexandria database"}, "values": {"plasma_frequency_eV": 6.23, "rms_fermi_velocity_1e5_m_per_s": 8.9, "resistivity_times_mean_free_path_1e-16_ohm_m2": 12.5, "lowest_plasma_frequency_eV": 5.89, "highest_plasma_frequency_eV": 6.66, "resistivity_times_mean_free_path_along_best_axis_1e-16_ohm_m2": 10.4, "resistivity_times_mean_free_path_along_worst_axis_1e-16_ohm_m2": 14.9}, "ground_state": {"method": "r²SCAN+rVV10", "program": "dft", "energy_above_hull_meV_per_atom": 109, "magnetic_order": "none"}, "notes_on_the_results": {"notes": ["The plasma frequency is 6.66 eV along a, 6.12 along b and 5.89 along c, with a root mean square of 6.23. On their own k-mesh, these sums have 0.48 states per eV and atom at the Fermi level.", "The resistivity times λ is 10.4 × 10⁻¹⁶ Ω m² along a, 13.0 along c and 14.9 along b, with a harmonic mean of 12.5."]}, "run_times": {"this_property": ["r²SCAN+rVV10 single point with band energies (6 atoms, 320 k-points, bands at 93 k-points): 18 s on 4 vCPUs (AMD EPYC).", "r²SCAN+rVV10 single point with band energies, 9 runs (6 atoms, 320 k-points): from 9 s (bands at 320 k-points) to 39 s (bands at 2,174 k-points) on 16 vCPUs (AMD EPYC), summing to 2.8 min.", "BoltzTraP2, band interpolation and Boltzmann transport, 4 runs (6 atoms): from 11 s (4 bands, 93 irreducible k-points) to 20 s (5 bands, 1,634 irreducible k-points) on 4 vCPUs (Intel Xeon), summing to 54 s.", "BoltzTraP2, band interpolation and Boltzmann transport (6 atoms, 5 bands, 4,348 irreducible k-points): 72 s on 32 vCPUs (AMD EPYC).", "Together these used 87 vCPU-minutes."]}}